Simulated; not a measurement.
{"formula": "WCr2Si6", "space_group": "C222", "property": "effective masses", "method": {"name": "r²SCAN without spin–orbit coupling or phonons, as the bare bands' conductivity masses, averaged over each edge's carriers at 300 K", "program": "The DFT code and BoltzTraP2 26.3.1", "known_error": "We have no test on the edges of a gap that may lie between d levels, whose masses depend strongly on the functional."}, "notes": ["A carrier's mass is the harmonic mean over directions.", "The distance to the next band is the least at one k-point, among the states within 0.1 eV of the edge.", "Coordinates of k are in the reciprocal axes of the conventional cell.", "The remaining notes are on the crystal's structure and ground state.", "r²SCAN puts the magnetic metals Cr, Fe and Co too low in energy beside many of their compounds, so one that has been made can seem unstable, most of all where that element is among its competing phases.", "In an intermetallic compound, boride, carbide or silicide of a transition metal, the gap in r²SCAN can be too wide as well as too narrow."], "caution": "Some of these results are doubtful; see the notes after them.", "structure": {"cell": {"a": 4.473, "b": 7.699, "c": 6.407}, "sites": [["W", "2a", 0, 0, 0], ["Cr", "4k", 0.25, 0.25, 0.6647], ["Si", "4g", 0, 0.3333, 0], ["Si", "8l", 0.2432, 0.4154, 0.3398]], "relaxed_in": "r²SCAN", "starting_structure": "a calculated one from the Alexandria database"}, "values": {"electron_mass_mₑ": 0.9, "electron_masses_by_direction_mₑ": {"along a": 0.77, "along b": 0.87, "along c": 1.1}, "electron_density_of_states_mass_mₑ": 1.1, "effective_density_of_conduction_states_at_300_K_per_cm3": 2.8e+19, "conduction_bottom_at": "zone-boundary point k = (0, 1, 0)", "distance_to_the_next_conduction_band_eV": 0.25, "hole_mass_mₑ": 0.83, "hole_masses_by_direction_mₑ": {"along c": 0.64, "along a": 0.91, "along b": 1.0}, "hole_density_of_states_mass_mₑ": 1.3, "effective_density_of_valence_states_at_300_K_per_cm3": 3.6e+19, "valence_top_at": "zone-boundary point k = (0.5, 0.5, 0.5)", "distance_to_the_next_valence_band_eV": 0.7}, "ground_state": {"method": "r²SCAN", "program": "dft", "energy_above_hull_meV_per_atom": 57, "magnetic_order": "none"}, "notes_on_the_results": {"notes": ["HSE06 puts the conduction bottom at zone-boundary point k = (0.5, 0.5, 0), so the electrons' masses may differ from these.", "The gap of these bands, 0.39 eV, is well under HSE06's with spin–orbit coupling, 1.13, but HSE06 can overstate the gaps of such compounds, so either may be the nearer."]}, "run_times": {"this_property": ["r²SCAN single point with band energies (9 atoms, 192 k-points, bands at 90 k-points): 17 s on 4 vCPUs (AMD EPYC).", "r²SCAN single point with band energies, 4 runs (9 atoms, 192 k-points): from 9 s (bands at 284 k-points) to 10 s (bands at 320 k-points) on 16 vCPUs (AMD EPYC), summing to 37 s.", "BoltzTraP2, band interpolation and Boltzmann transport (9 atoms, 3 bands, 587 irreducible k-points): 9 s on 4 vCPUs (AMD EPYC).", "Together these used 12 vCPU-minutes."]}}